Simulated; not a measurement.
{"formula": "RbIO4", "space_group": "I4_1/a", "property": "point defect", "of": {"defect": "interstitial H"}, "method": {"name": "HSE06 supercell at one k-point, with the atoms held where r²SCAN left them after a search in PBEsol, and corrected for its size", "program": "VASP 6.6.1, with our DFT code for the band gap and the permittivities, and pydefect 0.10.1 for the correction"}, "notes": ["Charges from +1 to −1 were calculated, in a supercell of 60 atoms whose images lie 11.4 Å apart. There, at one mean-value k-point, away from Γ, VASP relaxed ten defect structures with PBEsol, and then, with r²SCAN, the best at each charge that the defect held. A relaxation stops, often at its first step in the second functional, once it is predicted to gain under 4 meV more in the first or 8 meV in the second, and that gain is counted. One that runs out of steps may have up to 50 meV left. The size correction (after Kumagai and Oba) uses a static permittivity of 4.9 to 5.6 by axis.", "VASP then ran HSE06 on four of the defect's structures and on the perfect cell, with the atoms held. Those are the states that were stable in r²SCAN or might become so, and the hybrid hasn't tested any other charge. The valence-band top is the perfect cell's highest level, moved by r²SCAN's step from its k-point to the true top, and the gap of 4.6 eV is HSE06's by our DFT code. These values leave out spin–orbit coupling, which hardly changes the ground state's gap.", "Only its likeliest places were calculated, so a lower one may have been missed. Only the nearest neighbours are listed, so longer bonds may be left out.", "The remaining notes are on the crystal's structure and ground state.", "The gap in r²SCAN is typically 20 to 30% too narrow, by our tests."], "caution": "Some of these results are doubtful; see the notes after them.", "values": {"host_band_gap_eV": 4.57, "stable_charges": [1, -1], "further_charges_may_be_stable": true, "transition_levels": [{"charges": "+1/-1", "above_valence_band_eV": 2.87, "below_conduction_band_eV": 1.7}]}, "structure": {"origin_choice": 2, "cell": {"a": 5.954, "c": 12.894}, "sites": [["Rb", "4a", 0, 0.25, 0.125], ["I", "4b", 0, 0.25, 0.625], ["O", "16f", 0.1263, 0.0386, 0.7027]], "relaxed_in": "r²SCAN", "starting_structure": "a measured one from the Crystallography Open Database"}, "ground_state": {"method": "r²SCAN", "program": "our DFT code", "energy_above_hull_meV_per_atom": 93, "magnetic_order": "none"}, "notes_on_the_results": {"notes": ["As the Fermi level rises through the gap, the defect's charge goes from +1 to −1. (+1/−1) lies 2.87 eV above the valence-band top and 1.70 eV below the conduction-band bottom. It takes more than one electron at once, but there the charge 0 lies 0.10 eV higher, so near that a negative U isn't shown.", "Counting from the valence-band top, the study from r²SCAN's energies, in the same gap, has (+1/0) at 2.80 eV; (0/−1) at 2.85 eV.", "At a charge of +1, it has 1 O at 1.06 Å. At a charge of −1, it has 1 O at 0.99 Å, and one O atom has moved 1.1 Å towards it.", "At a charge of −1, HSE06 leaves a force of 0.9 eV/Å, net of any in the perfect cell, on an atom, so that state might gain up to some tenths of an eV by relaxing.", "In r²SCAN the lowest state at a charge of −1 came from the proton's own structure, and lies 0.17 eV below the best from the other starting structures. From +1 to that state the H stays bonded to O, and one I–O bond lengthens from 1.83 to 2.59 Å.", "HSE06 often makes so wide a gap too narrow, by a few tenths of an eV or, in the widest, by over 2 eV, so levels may lie further from one edge or both than is given, and one just inside the true gap may be missed."], "on_the_method": {"known_error": "This sort of defect wasn't checked systematically, but donors' levels deeper than 0.1 eV were 0.3 eV from measured ones on average, and anion vacancies' 0.5 eV."}}, "run_times": {"this_property": ["Our DFT code, r²SCAN single point (12 atoms, 36 k-points): 10 s on 4 vCPUs (Intel Xeon).", "Our DFT code, HSE06 single point with band energies (12 atoms, 32 k-points, bands at 1 k-point): 41 s on 16 vCPUs (Intel Xeon).", "Our DFT code, r²SCAN single point with band energies (12 atoms, 75 k-points, bands at 4 k-points): 18 s on 4 vCPUs (Intel Xeon).", "Our DFT code, r²SCAN DFPT Γ-point phonons, permittivity and Born charges with their ground state (12 atoms, 36 k-points, further k-points of its own for the field's response): 31 s on 16 vCPUs (Intel Xeon).", "pydefect, finite-size charge corrections, 14 runs: 2 to 3 s each on 4 vCPUs, summing to 30 s.", "Its runs, timed or not, include those on the perfect crystal, and the semilocal search for the defect's structures."]}}